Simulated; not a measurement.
{"formula": "Tl3ScNp2Te6", "space_group": "C2/m", "property": "relaxed structure and formation energy", "method": {"name": "r²SCAN+rVV10", "program": "dft", "known_error": "On compounds of Pa to Cm in our tests, with or without rVV10, it missed over 50 measured formation enthalpies by 0.07 to 0.08 eV per atom and 147 volumes by 2.2% on average."}, "notes": ["A learned potential took the relaxation's first steps, and DFT finished it. No distortion of lower symmetry was looked for, except any that an order of spins or orbitals brings, so the crystal may be unstable against one.", "The values with spin–orbit coupling rest on a further run, with no atom moved and the spins started along c. All the others leave it out. With Pa to Cm we haven't tested the coupling's effect on the formation energy against measurement, and it can differ much between functionals and between programs.", "The hull is built from a list of measured and predicted phases of these elements, in the same method. Most of those were relaxed by a learned potential and then loosely by DFT, which in a few left the potential's cell as it was.", "In our tests the cohesive energies of 22 transition metals missed by 0.4 eV per atom on average, and a compound carries its elements' errors in proportion.", "In our tests the cohesive energies of Th to Cm missed by up to 1 eV per atom.", "Without spin–orbit coupling, which lowers free atoms of Tl, Pb, Bi and Po, the cohesive energy is too high.", "A label such as Tl1 counts that element's sites, in the structure's order.", "The formation energy is relative to hcp Tl, hcp Sc (ferromagnetic in r²SCAN+rVV10, unlike the real metal; the moments lower that metal by about 40 meV per Sc atom), α-Np and trigonal Te.", "Our list of phases has no other structure of this formula, so none was compared.", "A partly filled 5f shell has several states in r²SCAN, and a calculation can end in one that is up to 0.1 eV per atom above the lowest, with another gap and another ranking of the magnetic orders.", "The moments on neptunium are the spins alone, without the orbital moment, which opposes the spin and is usually as large or larger. The real moments on neptunium, and their order, may be quite different, or they may vanish.", "Neptunium has no stable isotope, so this crystal is radioactive.", "Its gap is called direct or indirect in the zone of the magnetic cell, which is twice as large as the crystal's primitive cell and folds its bands.", "With moments on an open 5f shell, the gap in r²SCAN+rVV10 was typically one to two thirds of HSE06's in our tests, both without spin–orbit coupling, which may narrow them.", "With spin–orbit coupling a gap in r²SCAN+rVV10 is usually too narrow, so it needn't be nearer the real one than the gap without.", "r²SCAN+rVV10 can choose the wrong magnetic order, or give one to a crystal that really has none."], "caution": "Some of these results are doubtful; see the notes after them.", "structure": {"cell": {"a": 7.683, "b": 13.27, "c": 8.448, "beta": 107.6}, "sites": [["Tl", "2a", 0, 0, 0], ["Tl", "4g", 0, 0.3268, 0], ["Sc", "2d", 0, 0.5, 0.5], ["Np", "4h", 0, 0.1656, 0.5], ["Te", "4i", 0.2575, 0, 0.7196], ["Te", "8j", 0.2288, 0.3419, 0.7132]], "relaxed_in": "r²SCAN+rVV10", "before_relaxation": {"source": "a calculated one from the Alexandria database", "space_group": "C2/m", "cell": {"a": 7.652, "b": 13.238, "c": 8.56, "beta": 107.32}, "sites": [["Tl", "2a", 0, 0, 0], ["Tl", "4g", 0, 0.3294, 0], ["Sc", "2d", 0, 0.5, 0.5], ["Np", "4h", 0, 0.166, 0.5], ["Te", "4i", 0.2509, 0, 0.713], ["Te", "8j", 0.2297, 0.3398, 0.7092]]}}, "values": {"formation_energy_eV_per_atom": -1.029, "energy_above_hull_meV_per_atom": 8, "cohesive_energy_eV_per_atom": 4.04, "band_gap_eV": 0.79, "gap_is_direct": false, "least_direct_gap_eV": 0.89, "density_g_per_cm3": 7.68, "volume_Å3_per_atom": 34.21, "magnetic_order": "antiferromagnetic", "kind_of_order_is_decided_in_this_method": true, "net_moment_μB_per_formula_unit": 0.0, "formation_energy_with_spin_orbit_eV_per_atom": -0.958, "band_gap_with_spin_orbit_eV": 0.62, "dimensions_of_bonding": 3, "is_polar": false, "nearest_neighbours_Å": {"Sc–Te": 2.97, "Np–Te": 3.14, "Tl–Te": 3.4}, "neighbours": {"Tl1": "6 Te (4 at 3.40 and 2 at 3.52 Å) [TlTe₆ octahedron, angles 76 to 104°]", "Tl2": "6 Te (2 at 3.40, 2 at 3.42 and 2 at 3.49 Å) [TlTe₆ octahedron, angles 76 to 102°]", "Sc": "6 Te (4 at 2.97 and 2 at 3.00 Å) [ScTe₆ octahedron]", "Np": "6 Te (2 at 3.14, 2 at 3.15 and 2 at 3.16 Å) [NpTe₆ octahedron, angles 84 to 93°]", "Te1": "1 Sc at 3.00 Å, 2 Np at 3.16 Å and 3 Tl (2 at 3.42 and 1 at 3.52 Å)", "Te2": "1 Sc at 2.97 Å, 2 Np at 3.14 and 3.15 Å and 3 Tl (2 at 3.40 and 1 at 3.49 Å)"}, "lowest_mixture_of_other_formulas": [{"formula": "TlNpTe2", "space_group": "R-3m", "share_of_atoms": 0.667, "formation_energy_eV_per_atom": -1.017, "structure_is_from": "OQMD"}, {"formula": "TlScTe2", "space_group": "R-3m", "share_of_atoms": 0.333, "formation_energy_eV_per_atom": -1.079, "structure_is_from": "the Materials Project"}], "energy_above_that_mixture_meV_per_atom": 8}, "notes_on_the_results": {"notes": ["Through its 6 Te, each Tl shares edges with 6 Tl, 2 Sc and 4 Np, and corners with 2 Sc and 4 Np. Through its 6 Te, Sc shares edges with 6 Tl and 6 Np, and corners with 6 Tl. Through its 6 Te, Np shares edges with 6 Tl, 3 Sc and 3 Np, and corners with 6 Tl.", "In its magnetic order, a distortion strains the crystal by up to 0.2%, which is averaged out in the structure that is given.", "Spin–orbit coupling changes the gap by at most a third, and on average narrows the direct gaps by under a third of the least one, so the bands are taken not to be inverted by it. Its band edges weren't searched for again with spin–orbit coupling, so its gap with that may be too wide."]}, "run_times": {"relaxation_and_ground_state": ["The learned potential PET-OMat, first guess at the structure, which DFT may not use (12 atoms): 10 s on 4 vCPUs (Intel Xeon).", "r²SCAN+rVV10 single point (12 atoms, 3×3×3 k-mesh, spin-polarised): 89 s on 4 vCPUs (Intel Xeon).", "r²SCAN+rVV10 single point, 17 runs (spin-polarised): from 20 s (12 atoms, 60 k-points, light settings) to 2.0 min (48 atoms, 15 k-points, light settings) on 16 vCPUs (Intel Xeon), summing to 16 min.", "r²SCAN+rVV10 relaxation, with its SCF unconverged, 4 runs (spin-polarised): from 3.2 min (12 atoms, 100 k-points, 1 step) to 10 min (24 atoms, 64 k-points) on 16 vCPUs, summing to 22 min.", "r²SCAN+rVV10 relaxation (12 atoms, 48 k-points, spin-polarised, 9 steps): 17 min on 16 vCPUs (Intel Xeon).", "r²SCAN+rVV10 relaxation, 3 runs (spin-polarised): from 4.5 min (12 atoms, 100 k-points, 2 steps) to 50 min (24 atoms, 64 k-points, 4 steps) on 32 vCPUs (Intel Xeon), summing to 61 min.", "r²SCAN+rVV10 single point with band energies, with its SCF unconverged, 3 runs (24 atoms, 64 k-points, spin-polarised): from 7.2 min (bands at 15 k-points) to 20 min (bands at 54 k-points) on 16 vCPUs, summing to 36 min.", "r²SCAN+rVV10 single point with band energies, 3 runs (24 atoms, 64 k-points, spin-polarised): from 4.1 min (bands at 15 k-points) to 9.4 min (bands at 116 k-points) on 32 vCPUs (Intel Xeon), summing to 20 min.", "r²SCAN+rVV10 single point with band energies (24 atoms, 18 k-points, bands at 14 k-points, spin-polarised): 31 min on 16 vCPUs (Intel Xeon).", "r²SCAN+rVV10+SOC single point with band energies, with its SCF unconverged (24 atoms, 18 k-points, bands at 14 k-points): 46 min on 16 vCPUs (Intel Xeon).", "r²SCAN+rVV10+SOC single point with band energies (24 atoms, 18 k-points, bands at 14 k-points): 56 min on 32 vCPUs (Intel Xeon).", "Together these used 118 vCPU-hours."]}}